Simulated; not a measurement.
{"formula": "TlMo(AsO4)2", "space_group": "P-1", "property": "magnetic ground state among collinear orders", "method": {"name": "r²SCAN+U (U = 2.7 eV on Mo)", "program": "dft", "known_error": "On oxides and halides with a U in our tests, it told rightly whether a magnet has a net moment or is an antiferromagnet in 158 of 184, missed measured ordered moments by 0.3 μB on average, and gave an order to 10 of 11 that really have none. Its competing phases and elements may have used any of our builds. Put on one zero, their energies agreed within 0.13 meV per atom in nine of ten, but about one magnetic run in fifty ended in another state."}, "notes": ["The moments are spins alone, and a site's is that within a sphere whose radius is about 0.4 of its atom's shortest bond. That holds only a third to three quarters of a 4d or 5d ion's spin.", "The values with spin–orbit coupling rest on a further run, with no atom moved and the spins started along c. All the others leave it out.", "The gap in r²SCAN+U may be too narrow, but a U on Mo or W can also open a gap in a crystal that is really a metal.", "A U can give moments to a compound with one d electron that really has none, as it does the metal SrVO₃, and VO₂, whose ions really pair.", "With a U, an order of the d orbitals can distort a crystal far more than it really does."], "caution": "Some of these results are doubtful; see the notes after them.", "structure": {"cell": {"a": 4.97, "b": 4.974, "c": 9.186, "alpha": 104.98, "beta": 90.13, "gamma": 119.44}, "sites": [["Tl", "1a", 0, 0, 0], ["Mo", "1f", 0.5, 0, 0.5], ["As", "2i", 0.2258, 0.468, 0.7056], ["O", "2i", 0.1324, 0.8766, 0.3572], ["O", "2i", 0.2255, 0.741, 0.6257], ["O", "2i", 0.3056, 0.5974, 0.8916], ["O", "2i", 0.4894, 0.367, 0.6255]], "relaxed_in": "r²SCAN+U (U = 2.7 eV on Mo)", "starting_structure": "a calculated one from the Alexandria database"}, "values": {"magnetic_order": "ferromagnetic", "kind_of_order_is_decided_in_this_method": false, "net_moment_μB_per_formula_unit": 1.0, "magnetisation_T": 0.062, "site_moments_μB": {"Mo": 0.55}, "with_spin_orbit": {"sizes_of_spin_moments_μB": {"Mo": 0.55}, "net_spin_moment_μB_per_formula_unit": 1.0}, "without_it_on_the_same_k_points": {"sizes_of_spin_moments_μB": {"Mo": 0.55}, "net_spin_moment_μB_per_formula_unit": 1.0}, "list_of_orders": [{"order": "spins opposed in none of the Mo–Mo pairs at 4.97 Å and all at 9.19 Å", "energy_meV_per_magnetic_atom": 0.0}, {"order": "parallel spins", "energy_meV_per_magnetic_atom": 0}, {"order": "spins opposed in half of the Mo–Mo pairs at 4.97 Å and all at 9.19 Å", "energy_meV_per_magnetic_atom": 1.2}, {"order": "spins opposed in half of the Mo–Mo pairs at 4.97 Å and none at 9.19 Å", "energy_meV_per_magnetic_atom": 1.2}, {"order": "spins opposed in all of the Mo–Mo pairs at 4.97 Å and none at 9.19 Å", "energy_meV_per_magnetic_atom": 4.0}]}, "ground_state": {"method": "r²SCAN+U", "program": "dft", "energy_above_hull_meV_per_atom": 46}, "notes_on_the_results": {"notes": ["By their coarse meshes of k-points, the list's energies can be several meV off.", "The crystal's relaxation began in space group R-3 with 12 atoms in the primitive cell, and didn't keep that symmetry.", "The magnetic order is undecided, since the lowest states are too close to rank with confidence. One of them has opposed spins and no net moment, and the values are for another.", "This is the lowest state found from ten collinear starts. The list's distances and energies, per Mo, are from rougher runs with fewer k-points, on the structure relaxed from parallel spins. With the full k-points, and relaxed only where that promised a gain, the best other state lies within 0.1 meV per Mo of it. In the rougher runs, an opposed order at +1.2 meV per Mo has a gap in r²SCAN+U that is 0.18 eV wider than parallel spins'. The list leaves out further states, from +1.2 up.", "The electrons with a U may settle in several states, and this is the lowest that a search found in this cell. The orbitals with a U have less symmetry than the starting structure, and the atoms were free to follow. A run that starts from free atoms' orbitals, with high parallel spins, ends instead in a metal. That lies 16 meV per atom above the lowest state that a search of the orbitals finds, with both on a starting guess that a learned potential had relaxed and DFT hadn't."]}}